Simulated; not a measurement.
{"material": "amorphous Hf₀.₆In₀.₄O₁.₈ on GaN", "family": "amorphous insulators on GaN and silicon carbide", "design": {"channel": "GaN", "host": "Hf", "guest": "In", "share": 0.4, "nitrogen": 0}, "what": "one periodic stack of amorphous Hf₀.₆In₀.₄O₁.₈ and GaN(0001), with two interfaces", "formula": "Ga120Hf24In16H18N120O81", "method": "Quenched from the melt with the learned potential PET-MAD, and partly relaxed in r²SCAN with the channel's inner planes held. The barriers use this stack's line-up, HSE06 edges for the channel, and dielectric-dependent PBE0 edges for the vibrating glass. The channel is two mirrored halves, whose backs are capped with hydrogen and face each other across a gap.", "check_against_measurements": {"summary": "Barriers for holes were compared with 18 photoemission values from three groups, mostly of simple oxides on GaN. A change of insulator within one group's values was 0.63 eV off, against 1.03 eV for predicting no change, but among the metal oxides alone it was hardly better than predicting no change. Barriers for electrons failed the same check (1.6 eV off, no better than no change), and oxynitrides, the interface's own dipole and the other properties are unchecked.", "properties": {"barrier for holes": {"bar": "missed, with an error in a change of 0.63 eV, where 0.5 was allowed and predicting no change gives 1.03", "least_change_taken_as_resolved": "0.65 eV"}}, "failed": {"barrier for electrons": "an error in a change of 1.63 eV, against a bar of 0.50 and 1.60 for predicting no change"}}, "known_limit": "Against 12 measured cases on GaN and SiC, ten of this method's conduction edges were within about 0.8 eV, as often high as low. MgO's was about 3 eV too low, and that of an oxide of Al and Ti 1.5 eV too high. So a change in the barrier for electrons between insulators was no better than predicting none.", "caveats": ["By our own rule, a cell is partly crystallised if its cations' strongest Bragg peak is over half a perfect crystal's. Glassy ones have 0.15 to 0.4 of it, and some lie between.", "The hybrid's gaps of these glasses can miss those of real films by about 2 eV either way. Silica's is 9.9 eV against a measured 8.9 (Afanas'ev and Stesmans, 2000), and MgO's barriers on GaN are 2.3 eV for holes and 0.1 for electrons, against a measured 1.2 and 2.8 (Supardan and colleagues, 2019)."], "against_photoemission": "This very pair wasn't compared. In the check's HfO₂ on GaN, the barrier for holes is 0.31 eV above the median of 2 series of measurements (whose values span 1.3 eV). This design may miss by another amount.", "quench_ps": 13.8, "partly_crystallised": false, "strongest_bragg_peak_of_the_cations": 0.344, "barriers_ev": {"electrons": -0.005, "holes": 1.378}, "r2scan_gap_at_one_k_point_ev": 2.351, "largest_force_left_ev_angstrom": 0.056, "structure_from_learned_potential": {"lattice_angstrom": [[9.567, 5.524, 0.0], [-9.567, 5.524, 0.0], [0.0, 0.0, 46.6]], "sites_fractional": [["Ga", 0.9976, 0.4992, 0.6015], ["Ga", 0.1688, 0.8325, 0.602], ["Ga", 0.002, 0.0004, 0.5992], ["Ga", 0.1661, 0.3337, 0.6025], ["Ga", 0.3323, 0.6652, 0.6026], ["Ga", 0.3328, 0.1645, 0.602], ["Ga", 0.4964, 0.4968, 0.6031], ["Ga", 0.6647, 0.8319, 0.6], ["Ga", 0.4996, 0.9996, 0.6032], ["Ga", 0.6659, 0.3318, 0.602], ["Ga", 0.8329, 0.6718, 0.6027], ["Ga", 0.8333, 0.1616, 0.6028], ["N", 0.1661, 0.6646, 0.5884], ["N", 0.334, 0.9995, 0.5884], ["N", 0.1693, 0.169, 0.588], ["N", 0.3326, 0.4993, 0.5883], ["N", 0.4977, 0.8333, 0.5884], ["N", 0.4991, 0.3313, 0.5887], ["N", 0.6632, 0.6627, 0.5886], ["N", 0.8331, 0.9978, 0.5871], ["N", 0.6662, 0.1649, 0.5889], ["N", 0.8302, 0.5022, 0.5888], ["N", 0.0024, 0.8326, 0.5877], ["N", 0.9989, 0.3323, 0.5887], ["Ga", 0.1668, 0.6663, 0.5466], ["Ga", 0.3336, 1.0, 0.5466], ["Ga", 0.1677, 0.1678, 0.5462], ["Ga", 0.3334, 0.5, 0.5467], ["Ga", 0.4991, 0.8334, 0.5465], ["Ga", 0.5, 0.3332, 0.5467], ["Ga", 0.6661, 0.6654, 0.5466], ["Ga", 0.8332, 0.0003, 0.5458], ["Ga", 0.6665, 0.1661, 0.5469], ["Ga", 0.8327, 0.5004, 0.5467], ["Ga", 0.0004, 0.8326, 0.5461], ["Ga", 0.9999, 0.333, 0.5468], ["N", 0.0, 0.5, 0.5326], ["N", 0.1667, 0.8333, 0.5326], ["N", 0.0, 0.0, 0.5326], ["N", 0.1667, 0.3333, 0.5326], ["N", 0.3333, 0.6667, 0.5326], ["N", 0.3333, 0.1667, 0.5326], ["N", 0.5, 0.5, 0.5326], ["N", 0.6667, 0.8333, 0.5326], ["N", 0.5, 0.0, 0.5326], ["N", 0.6667, 0.3333, 0.5326], ["N", 0.8333, 0.6667, 0.5326], ["N", 0.8333, 0.1667, 0.5326], ["Ga", 0.0, 0.5, 0.4906], ["Ga", 0.1667, 0.8333, 0.4906], ["Ga", 0.0, 0.0, 0.4906], ["Ga", 0.1667, 0.3333, 0.4906], ["Ga", 0.3333, 0.6667, 0.4906], ["Ga", 0.3333, 0.1667, 0.4906], ["Ga", 0.5, 0.5, 0.4906], ["Ga", 0.6667, 0.8333, 0.4906], ["Ga", 0.5, 0.0, 0.4906], ["Ga", 0.6667, 0.3333, 0.4906], ["Ga", 0.8333, 0.6667, 0.4906], ["Ga", 0.8333, 0.1667, 0.4906], ["N", 0.1667, 0.6667, 0.4769], ["N", 0.3333, 1.0, 0.4769], ["N", 0.1667, 0.1667, 0.4769], ["N", 0.3333, 0.5, 0.4769], ["N", 0.5, 0.8333, 0.4769], ["N", 0.5, 0.3333, 0.4769], ["N", 0.6667, 0.6667, 0.4769], ["N", 0.8333, 1.0, 0.4769], ["N", 0.6667, 0.1667, 0.4769], ["N", 0.8333, 0.5, 0.4769], ["N", 0.0, 0.8333, 0.4769], ["N", 1.0, 0.3333, 0.4769], ["Ga", 0.1667, 0.6667, 0.4349], ["Ga", 0.3333, 1.0, 0.4349], ["Ga", 0.1667, 0.1667, 0.4349], ["Ga", 0.3333, 0.5, 0.4349], ["Ga", 0.5, 0.8333, 0.4349], ["Ga", 0.5, 0.3333, 0.4349], ["Ga", 0.6667, 0.6667, 0.4349], ["Ga", 0.8333, 1.0, 0.4349], ["Ga", 0.6667, 0.1667, 0.4349], ["Ga", 0.8333, 0.5, 0.4349], ["Ga", 0.0, 0.8333, 0.4349], ["Ga", 1.0, 0.3333, 0.4349], ["N", 0.0, 0.5, 0.4212], ["N", 0.1667, 0.8333, 0.4212], ["N", 0.0, 0.0, 0.4212], ["N", 0.1667, 0.3333, 0.4212], ["N", 0.3333, 0.6667, 0.4212], ["N", 0.3333, 0.1667, 0.4212], ["N", 0.5, 0.5, 0.4212], ["N", 0.6667, 0.8333, 0.4212], ["N", 0.5, 0.0, 0.4212], ["N", 0.6667, 0.3333, 0.4212], ["N", 0.8333, 0.6667, 0.4212], ["N", 0.8333, 0.1667, 0.4212], ["Ga", 0.0, 0.5, 0.3792], ["Ga", 0.1667, 0.8333, 0.3792], ["Ga", 0.0, 0.0, 0.3792], ["Ga", 0.1667, 0.3333, 0.3792], ["Ga", 0.3333, 0.6667, 0.3792], ["Ga", 0.3333, 0.1667, 0.3792], ["Ga", 0.5, 0.5, 0.3792], ["Ga", 0.6667, 0.8333, 0.3792], ["Ga", 0.5, 0.0, 0.3792], ["Ga", 0.6667, 0.3333, 0.3792], ["Ga", 0.8333, 0.6667, 0.3792], ["Ga", 0.8333, 0.1667, 0.3792], ["N", 0.1667, 0.6667, 0.3654], ["N", 0.3333, 1.0, 0.3654], ["N", 0.1667, 0.1667, 0.3654], ["N", 0.3333, 0.5, 0.3654], ["N", 0.5, 0.8333, 0.3654], ["N", 0.5, 0.3333, 0.3654], ["N", 0.6667, 0.6667, 0.3654], ["N", 0.8333, 1.0, 0.3654], ["N", 0.6667, 0.1667, 0.3654], ["N", 0.8333, 0.5, 0.3654], ["N", 0.0, 0.8333, 0.3654], ["N", 1.0, 0.3333, 0.3654], ["H", 0.3333, 1.0, 0.3435], ["H", 0.1667, 0.1667, 0.3435], ["H", 0.3333, 0.5, 0.3435], ["H", 0.5, 0.8333, 0.3435], ["H", 0.6667, 0.6667, 0.3435], ["H", 0.6667, 0.1667, 0.3435], ["H", 0.8333, 0.5, 0.3435], ["H", 0.0, 0.8333, 0.3435], ["H", 1.0, 0.3333, 0.3435], ["Ga", 0.9974, 0.5006, 0.0008], ["Ga", 0.1634, 0.83, 0.0013], ["Ga", 0.9992, 0.0011, 0.9982], ["Ga", 0.1656, 0.329, 0.0013], ["Ga", 0.3331, 0.6656, 0.9998], ["Ga", 0.3316, 0.1619, 0.0021], ["Ga", 0.4954, 0.4946, 0.0002], ["Ga", 0.6685, 0.8376, 0.0012], ["Ga", 0.4966, 0.9958, 0.9987], ["Ga", 0.6626, 0.335, 0.9966], ["Ga", 0.8331, 0.6693, 0.9985], ["Ga", 0.8297, 0.1678, 0.9982], ["N", 0.1664, 0.6643, 0.0142], ["N", 0.3318, 0.9955, 0.0142], ["N", 0.1657, 0.1644, 0.0145], ["N", 0.3323, 0.499, 0.0139], ["N", 0.4979, 0.8315, 0.014], ["N", 0.4993, 0.3309, 0.0141], ["N", 0.664, 0.6652, 0.0124], ["N", 0.8344, 0.0047, 0.0138], ["N", 0.6622, 0.1675, 0.0117], ["N", 0.8297, 0.5001, 0.0128], ["N", 0.9968, 0.8332, 0.0136], ["N", 0.9983, 0.3325, 0.0131], ["Ga", 0.167, 0.6663, 0.0559], ["Ga", 0.3336, 0.9992, 0.0558], ["Ga", 0.1661, 0.1658, 0.0559], ["Ga", 0.3336, 0.5002, 0.0557], ["Ga", 0.4995, 0.8333, 0.0556], ["Ga", 0.5008, 0.3331, 0.0557], ["Ga", 0.6667, 0.6665, 0.0551], ["Ga", 0.8344, 0.0015, 0.0554], ["Ga", 0.6661, 0.1671, 0.0544], ["Ga", 0.8322, 0.4998, 0.055], ["Ga", 0.9992, 0.8336, 0.0553], ["Ga", 0.9994, 0.3328, 0.0554], ["N", 0.0, 0.5, 0.0695], ["N", 0.1667, 0.8333, 0.0695], ["N", 0.0, 0.0, 0.0695], ["N", 0.1667, 0.3333, 0.0695], ["N", 0.3333, 0.6667, 0.0695], ["N", 0.3333, 0.1667, 0.0695], ["N", 0.5, 0.5, 0.0695], ["N", 0.6667, 0.8333, 0.0695], ["N", 0.5, 0.0, 0.0695], ["N", 0.6667, 0.3333, 0.0695], ["N", 0.8333, 0.6667, 0.0695], ["N", 0.8333, 0.1667, 0.0695], ["Ga", 0.0, 0.5, 0.1115], ["Ga", 0.1667, 0.8333, 0.1115], ["Ga", 0.0, 0.0, 0.1115], ["Ga", 0.1667, 0.3333, 0.1115], ["Ga", 0.3333, 0.6667, 0.1115], ["Ga", 0.3333, 0.1667, 0.1115], ["Ga", 0.5, 0.5, 0.1115], ["Ga", 0.6667, 0.8333, 0.1115], ["Ga", 0.5, 0.0, 0.1115], ["Ga", 0.6667, 0.3333, 0.1115], ["Ga", 0.8333, 0.6667, 0.1115], ["Ga", 0.8333, 0.1667, 0.1115], ["N", 0.1667, 0.6667, 0.1252], ["N", 0.3333, 1.0, 0.1252], ["N", 0.1667, 0.1667, 0.1252], ["N", 0.3333, 0.5, 0.1252], ["N", 0.5, 0.8333, 0.1252], ["N", 0.5, 0.3333, 0.1252], ["N", 0.6667, 0.6667, 0.1252], ["N", 0.8333, 1.0, 0.1252], ["N", 0.6667, 0.1667, 0.1252], ["N", 0.8333, 0.5, 0.1252], ["N", 0.0, 0.8333, 0.1252], ["N", 1.0, 0.3333, 0.1252], ["Ga", 0.1667, 0.6667, 0.1672], ["Ga", 0.3333, 1.0, 0.1672], ["Ga", 0.1667, 0.1667, 0.1672], ["Ga", 0.3333, 0.5, 0.1672], ["Ga", 0.5, 0.8333, 0.1672], ["Ga", 0.5, 0.3333, 0.1672], ["Ga", 0.6667, 0.6667, 0.1672], ["Ga", 0.8333, 1.0, 0.1672], ["Ga", 0.6667, 0.1667, 0.1672], ["Ga", 0.8333, 0.5, 0.1672], ["Ga", 0.0, 0.8333, 0.1672], ["Ga", 1.0, 0.3333, 0.1672], ["N", 0.0, 0.5, 0.1809], ["N", 0.1667, 0.8333, 0.1809], ["N", 0.0, 0.0, 0.1809], ["N", 0.1667, 0.3333, 0.1809], ["N", 0.3333, 0.6667, 0.1809], ["N", 0.3333, 0.1667, 0.1809], ["N", 0.5, 0.5, 0.1809], ["N", 0.6667, 0.8333, 0.1809], ["N", 0.5, 0.0, 0.1809], ["N", 0.6667, 0.3333, 0.1809], ["N", 0.8333, 0.6667, 0.1809], ["N", 0.8333, 0.1667, 0.1809], ["Ga", 0.0, 0.5, 0.2229], ["Ga", 0.1667, 0.8333, 0.2229], ["Ga", 0.0, 0.0, 0.2229], ["Ga", 0.1667, 0.3333, 0.2229], ["Ga", 0.3333, 0.6667, 0.2229], ["Ga", 0.3333, 0.1667, 0.2229], ["Ga", 0.5, 0.5, 0.2229], ["Ga", 0.6667, 0.8333, 0.2229], ["Ga", 0.5, 0.0, 0.2229], ["Ga", 0.6667, 0.3333, 0.2229], ["Ga", 0.8333, 0.6667, 0.2229], ["Ga", 0.8333, 0.1667, 0.2229], ["N", 0.1667, 0.6667, 0.2367], ["N", 0.3333, 1.0, 0.2367], ["N", 0.1667, 0.1667, 0.2367], ["N", 0.3333, 0.5, 0.2367], ["N", 0.5, 0.8333, 0.2367], ["N", 0.5, 0.3333, 0.2367], ["N", 0.6667, 0.6667, 0.2367], ["N", 0.8333, 1.0, 0.2367], ["N", 0.6667, 0.1667, 0.2367], ["N", 0.8333, 0.5, 0.2367], ["N", 0.0, 0.8333, 0.2367], ["N", 1.0, 0.3333, 0.2367], ["H", 0.3333, 1.0, 0.2586], ["H", 0.1667, 0.1667, 0.2586], ["H", 0.3333, 0.5, 0.2586], ["H", 0.5, 0.8333, 0.2586], ["H", 0.6667, 0.6667, 0.2586], ["H", 0.6667, 0.1667, 0.2586], ["H", 0.8333, 0.5, 0.2586], ["H", 0.0, 0.8333, 0.2586], ["H", 1.0, 0.3333, 0.2586], ["Hf", 0.5639, 0.9905, 0.8771], ["In", 0.3681, 0.2499, 0.7313], ["O", 0.6456, 0.9267, 0.8423], ["O", 0.8441, 0.7825, 0.6981], ["Hf", 0.0049, 0.6811, 0.9326], ["In", 0.1626, 0.1629, 0.6649], ["O", 0.3082, 0.1253, 0.9073], ["O", 0.1842, 0.4994, 0.8607], ["O", 0.4526, 0.7332, 0.8764], ["Hf", 0.5152, 0.3392, 0.6678], ["O", 0.9911, 0.3505, 0.9132], ["In", 0.3067, 0.9743, 0.9369], ["O", 0.3119, 0.3718, 0.7594], ["O", 0.826, 0.1821, 0.9584], ["O", 0.6689, 0.6072, 0.8855], ["O", 0.146, 0.8255, 0.7385], ["O", 0.12, 0.8329, 0.8001], ["O", 0.3368, 0.656, 0.9592], ["In", 0.3284, 0.3077, 0.8287], ["O", 0.9339, 0.2236, 0.8506], ["Hf", 0.8698, 0.1034, 0.7185], ["O", 0.4748, 0.072, 0.8487], ["O", 0.1882, 0.3409, 0.9613], ["O", 0.2093, 0.2266, 0.8654], ["O", 0.3357, 0.8062, 0.8345], ["O", 0.6589, 0.4639, 0.6947], ["O", 0.7077, 0.9444, 0.692], ["O", 0.1796, 0.3368, 0.6422], ["O", 0.0063, 0.0108, 0.6386], ["Hf", 0.5149, 0.822, 0.9366], ["O", 0.1662, 0.6146, 0.7508], ["O", 0.8928, 0.7279, 0.7544], ["O", 0.9755, 0.5016, 0.6407], ["O", 0.9393, 0.9065, 0.8577], ["Hf", 0.1135, 0.1832, 0.7758], ["O", 0.0029, 0.2404, 0.7482], ["O", 0.6668, 0.3605, 0.9566], ["O", 0.6166, 0.6071, 0.7485], ["O", 0.3941, 0.8957, 0.9039], ["In", 0.8588, 0.0329, 0.9368], ["O", 0.4643, 0.5452, 0.8431], ["O", 0.3229, 0.5994, 0.8002], ["Hf", 0.0267, 0.6625, 0.7712], ["O", 0.9879, 0.0682, 0.693], ["O", 0.0083, 0.1094, 0.9022], ["Hf", 0.4621, 0.5619, 0.8893], ["O", 0.827, 0.5158, 0.9147], ["O", 0.3264, 0.1484, 0.9624], ["O", 0.9675, 0.5683, 0.6985], ["O", 0.3453, 0.6573, 0.642], ["In", 0.1166, 0.4725, 0.8189], ["Hf", 0.327, 0.2991, 0.9385], ["Hf", 0.47, 0.7324, 0.8302], ["O", 0.2708, 0.4293, 0.91], ["O", 0.4858, 0.4522, 0.9609], ["Hf", 0.3265, 0.9841, 0.6706], ["O", 0.0053, 0.0179, 0.9599], ["O", 0.0074, 0.5127, 0.9608], ["O", 0.1944, 0.9597, 0.8504], ["O", 0.2774, 0.1406, 0.8005], ["In", 0.4884, 0.226, 0.8793], ["O", 0.4548, 0.7324, 0.7419], ["O", 0.3316, 0.3287, 0.6899], ["Hf", 0.1562, 0.4895, 0.9393], ["O", 0.1564, 0.0892, 0.7419], ["O", 0.3851, 0.9366, 0.7759], ["In", 0.231, 0.7124, 0.8747], ["O", 0.6707, 0.8355, 0.6394], ["O", 0.1795, 0.829, 0.6417], ["O", 0.9414, 0.0134, 0.797], ["O", 0.4762, 0.466, 0.6425], ["O", 0.5268, 0.3419, 0.8415], ["O", 0.642, 0.1875, 0.896], ["Hf", 0.7189, 0.5001, 0.735], ["Hf", 0.0785, 0.3022, 0.8804], ["O", 0.6738, 0.8738, 0.9626], ["In", 0.512, 0.8373, 0.6659], ["Hf", 0.0092, 0.7853, 0.837], ["Hf", 0.8405, 0.8889, 0.6631], ["O", 0.1565, 0.3131, 0.809], ["O", 0.881, 0.4792, 0.7506], ["Hf", 0.0241, 0.4579, 0.7221], ["O", 0.8188, 0.9298, 0.7433], ["O", 0.8162, 0.6829, 0.8157], ["Hf", 0.323, 0.9836, 0.8144], ["O", 0.3786, 0.8745, 0.6985], ["O", 0.1517, 0.8157, 0.962], ["In", 0.834, 0.3166, 0.6609], ["O", 0.4316, 0.1621, 0.6944], ["O", 0.8317, 0.6703, 0.9578], ["O", 0.4699, 0.961, 0.9594], ["O", 0.8521, 0.7194, 0.6419], ["In", 0.6468, 0.7612, 0.7183], ["O", 0.0808, 0.8595, 0.9103], ["O", 0.658, 0.3212, 0.6425], ["In", 0.9981, 0.6815, 0.6627], ["Hf", 0.1145, 0.0203, 0.8845], ["In", 0.6672, 0.5517, 0.8437], ["Hf", 0.3279, 0.8191, 0.7412], ["In", 0.793, 0.806, 0.7816], ["O", 0.5528, 0.6605, 0.9253], ["Hf", 0.0245, 0.8983, 0.7238], ["O", 0.5887, 0.728, 0.796], ["O", 0.155, 0.6421, 0.9155], ["O", 0.3331, 0.1525, 0.6427], ["In", 0.7904, 0.3101, 0.9293], ["O", 0.4953, 0.6586, 0.6874], ["O", 0.9999, 0.5501, 0.8057], ["Hf", 0.6661, 0.5339, 0.9319], ["O", 0.1755, 0.478, 0.6969], ["O", 0.5624, 0.3319, 0.7485], ["O", 0.6746, 0.9621, 0.9092], ["O", 0.477, 0.9824, 0.6432], ["Hf", 0.4302, 0.581, 0.7679], ["O", 0.0319, 0.6668, 0.8629], ["O", 0.4865, 0.3853, 0.908], ["O", 0.8312, 0.1518, 0.6416], ["Hf", 0.3213, 0.5004, 0.6695], ["O", 0.1368, 0.9416, 0.6872], ["O", 0.8597, 0.2717, 0.7032], ["In", 0.8635, 0.0245, 0.838]]}, "structure_after_r2scan": {"lattice_angstrom": [[9.567, 5.524, 0.0], [-9.567, 5.524, 0.0], [0.0, 0.0, 46.6]], "sites_fractional": [["Ga", 0.0009, 0.5014, 0.6009], ["Ga", 0.1701, 0.8325, 0.6013], ["Ga", 0.002, 0.0008, 0.5995], ["Ga", 0.167, 0.3362, 0.6019], ["Ga", 0.3342, 0.6666, 0.6026], ["Ga", 0.3328, 0.1639, 0.6019], ["Ga", 0.4976, 0.4974, 0.6031], ["Ga", 0.6677, 0.8335, 0.6004], ["Ga", 0.5008, 0.0004, 0.6033], ["Ga", 0.6678, 0.3324, 0.6025], ["Ga", 0.8353, 0.6706, 0.6029], ["Ga", 0.8352, 0.1665, 0.604], ["N", 0.1693, 0.6663, 0.5878], ["N", 0.3357, 0.0005, 0.5883], ["N", 0.1696, 0.1695, 0.5883], ["N", 0.3348, 0.501, 0.5883], ["N", 0.5005, 0.8346, 0.5887], ["N", 0.5, 0.3314, 0.589], ["N", 0.6657, 0.6637, 0.5889], ["N", 0.8346, 0.0012, 0.5878], ["N", 0.6671, 0.1658, 0.5891], ["N", 0.8315, 0.502, 0.5887], ["N", 0.003, 0.8334, 0.5878], ["N", 0.0002, 0.3336, 0.5883], ["Ga", 0.1673, 0.6664, 0.5463], ["Ga", 0.3341, 0.0002, 0.5465], ["Ga", 0.1676, 0.1677, 0.5463], ["Ga", 0.3337, 0.5004, 0.5466], ["Ga", 0.4996, 0.8337, 0.5467], ["Ga", 0.5003, 0.3333, 0.5468], ["Ga", 0.6665, 0.6657, 0.5467], ["Ga", 0.8333, 0.001, 0.5462], ["Ga", 0.6668, 0.1663, 0.5471], ["Ga", 0.8327, 0.5004, 0.5467], ["Ga", 0.0003, 0.8328, 0.5462], ["Ga", 0.9998, 0.333, 0.5466], ["N", 0.0, 0.5, 0.5326], ["N", 0.1667, 0.8333, 0.5326], ["N", 0.0, 0.0, 0.5326], ["N", 0.1667, 0.3333, 0.5326], ["N", 0.3333, 0.6667, 0.5326], ["N", 0.3333, 0.1667, 0.5326], ["N", 0.5, 0.5, 0.5326], ["N", 0.6667, 0.8333, 0.5326], ["N", 0.5, 0.0, 0.5326], ["N", 0.6667, 0.3333, 0.5326], ["N", 0.8333, 0.6667, 0.5326], ["N", 0.8333, 0.1667, 0.5326], ["Ga", 0.0, 0.5, 0.4906], ["Ga", 0.1667, 0.8333, 0.4906], ["Ga", 0.0, 0.0, 0.4906], ["Ga", 0.1667, 0.3333, 0.4906], ["Ga", 0.3333, 0.6667, 0.4906], ["Ga", 0.3333, 0.1667, 0.4906], ["Ga", 0.5, 0.5, 0.4906], ["Ga", 0.6667, 0.8333, 0.4906], ["Ga", 0.5, 0.0, 0.4906], ["Ga", 0.6667, 0.3333, 0.4906], ["Ga", 0.8333, 0.6667, 0.4906], ["Ga", 0.8333, 0.1667, 0.4906], ["N", 0.1667, 0.6667, 0.4769], ["N", 0.3333, 1.0, 0.4769], ["N", 0.1667, 0.1667, 0.4769], ["N", 0.3333, 0.5, 0.4769], ["N", 0.5, 0.8333, 0.4769], ["N", 0.5, 0.3333, 0.4769], ["N", 0.6667, 0.6667, 0.4769], ["N", 0.8333, 1.0, 0.4769], ["N", 0.6667, 0.1667, 0.4769], ["N", 0.8333, 0.5, 0.4769], ["N", 0.0, 0.8333, 0.4769], ["N", 1.0, 0.3333, 0.4769], ["Ga", 0.1667, 0.6667, 0.4349], ["Ga", 0.3333, 1.0, 0.4349], ["Ga", 0.1667, 0.1667, 0.4349], ["Ga", 0.3333, 0.5, 0.4349], ["Ga", 0.5, 0.8333, 0.4349], ["Ga", 0.5, 0.3333, 0.4349], ["Ga", 0.6667, 0.6667, 0.4349], ["Ga", 0.8333, 1.0, 0.4349], ["Ga", 0.6667, 0.1667, 0.4349], ["Ga", 0.8333, 0.5, 0.4349], ["Ga", 0.0, 0.8333, 0.4349], ["Ga", 1.0, 0.3333, 0.4349], ["N", 0.0, 0.5, 0.4212], ["N", 0.1667, 0.8333, 0.4212], ["N", 0.0, 0.0, 0.4212], ["N", 0.1667, 0.3333, 0.4212], ["N", 0.3333, 0.6667, 0.4212], ["N", 0.3333, 0.1667, 0.4212], ["N", 0.5, 0.5, 0.4212], ["N", 0.6667, 0.8333, 0.4212], ["N", 0.5, 0.0, 0.4212], ["N", 0.6667, 0.3333, 0.4212], ["N", 0.8333, 0.6667, 0.4212], ["N", 0.8333, 0.1667, 0.4212], ["Ga", 0.0, 0.5, 0.3792], ["Ga", 0.1667, 0.8333, 0.3792], ["Ga", 0.0, 0.0, 0.3792], ["Ga", 0.1667, 0.3333, 0.3792], ["Ga", 0.3333, 0.6667, 0.3792], ["Ga", 0.3333, 0.1667, 0.3792], ["Ga", 0.5, 0.5, 0.3792], ["Ga", 0.6667, 0.8333, 0.3792], ["Ga", 0.5, 0.0, 0.3792], ["Ga", 0.6667, 0.3333, 0.3792], ["Ga", 0.8333, 0.6667, 0.3792], ["Ga", 0.8333, 0.1667, 0.3792], ["N", 0.1667, 0.6667, 0.3654], ["N", 0.3333, 1.0, 0.3654], ["N", 0.1667, 0.1667, 0.3654], ["N", 0.3333, 0.5, 0.3654], ["N", 0.5, 0.8333, 0.3654], ["N", 0.5, 0.3333, 0.3654], ["N", 0.6667, 0.6667, 0.3654], ["N", 0.8333, 1.0, 0.3654], ["N", 0.6667, 0.1667, 0.3654], ["N", 0.8333, 0.5, 0.3654], ["N", 0.0, 0.8333, 0.3654], ["N", 1.0, 0.3333, 0.3654], ["H", 0.3333, 1.0, 0.3435], ["H", 0.1667, 0.1667, 0.3435], ["H", 0.3333, 0.5, 0.3435], ["H", 0.5, 0.8333, 0.3435], ["H", 0.6667, 0.6667, 0.3435], ["H", 0.6667, 0.1667, 0.3435], ["H", 0.8333, 0.5, 0.3435], ["H", 0.0, 0.8333, 0.3435], ["H", 1.0, 0.3333, 0.3435], ["Ga", 0.9981, 0.5012, 0.001], ["Ga", 0.1637, 0.8308, 0.0013], ["Ga", 0.9991, 0.0015, 0.9985], ["Ga", 0.1661, 0.3298, 0.0016], ["Ga", 0.3341, 0.6665, 0.0001], ["Ga", 0.332, 0.1626, 0.0024], ["Ga", 0.4965, 0.4951, 0.0006], ["Ga", 0.6689, 0.8383, 0.0013], ["Ga", 0.4973, 0.9964, 0.9991], ["Ga", 0.6634, 0.3354, 0.9969], ["Ga", 0.8337, 0.6699, 0.9987], ["Ga", 0.8304, 0.1683, 0.9984], ["N", 0.1673, 0.6653, 0.0142], ["N", 0.3322, 0.996, 0.0142], ["N", 0.166, 0.1649, 0.0146], ["N", 0.3332, 0.4998, 0.0141], ["N", 0.4986, 0.8322, 0.0142], ["N", 0.5, 0.3313, 0.0143], ["N", 0.6648, 0.6661, 0.0125], ["N", 0.8347, 0.0052, 0.014], ["N", 0.663, 0.168, 0.0119], ["N", 0.8305, 0.5009, 0.0128], ["N", 0.9975, 0.8338, 0.0136], ["N", 0.9989, 0.3333, 0.0133], ["Ga", 0.1671, 0.6665, 0.0559], ["Ga", 0.3336, 0.9992, 0.0559], ["Ga", 0.166, 0.1659, 0.056], ["Ga", 0.3336, 0.5003, 0.0558], ["Ga", 0.4996, 0.8334, 0.0558], ["Ga", 0.5009, 0.3331, 0.0558], ["Ga", 0.6668, 0.6666, 0.0552], ["Ga", 0.8344, 0.0016, 0.0555], ["Ga", 0.6661, 0.1672, 0.0545], ["Ga", 0.8322, 0.5, 0.0551], ["Ga", 0.9992, 0.8336, 0.0554], ["Ga", 0.9994, 0.3328, 0.0554], ["N", 0.0, 0.5, 0.0695], ["N", 0.1667, 0.8333, 0.0695], ["N", 0.0, 0.0, 0.0695], ["N", 0.1667, 0.3333, 0.0695], ["N", 0.3333, 0.6667, 0.0695], ["N", 0.3333, 0.1667, 0.0695], ["N", 0.5, 0.5, 0.0695], ["N", 0.6667, 0.8333, 0.0695], ["N", 0.5, 0.0, 0.0695], ["N", 0.6667, 0.3333, 0.0695], ["N", 0.8333, 0.6667, 0.0695], ["N", 0.8333, 0.1667, 0.0695], ["Ga", 0.0, 0.5, 0.1115], ["Ga", 0.1667, 0.8333, 0.1115], ["Ga", 0.0, 0.0, 0.1115], ["Ga", 0.1667, 0.3333, 0.1115], ["Ga", 0.3333, 0.6667, 0.1115], ["Ga", 0.3333, 0.1667, 0.1115], ["Ga", 0.5, 0.5, 0.1115], ["Ga", 0.6667, 0.8333, 0.1115], ["Ga", 0.5, 0.0, 0.1115], ["Ga", 0.6667, 0.3333, 0.1115], ["Ga", 0.8333, 0.6667, 0.1115], ["Ga", 0.8333, 0.1667, 0.1115], ["N", 0.1667, 0.6667, 0.1252], ["N", 0.3333, 1.0, 0.1252], ["N", 0.1667, 0.1667, 0.1252], ["N", 0.3333, 0.5, 0.1252], ["N", 0.5, 0.8333, 0.1252], ["N", 0.5, 0.3333, 0.1252], ["N", 0.6667, 0.6667, 0.1252], ["N", 0.8333, 1.0, 0.1252], ["N", 0.6667, 0.1667, 0.1252], ["N", 0.8333, 0.5, 0.1252], ["N", 0.0, 0.8333, 0.1252], ["N", 1.0, 0.3333, 0.1252], ["Ga", 0.1667, 0.6667, 0.1672], ["Ga", 0.3333, 1.0, 0.1672], ["Ga", 0.1667, 0.1667, 0.1672], ["Ga", 0.3333, 0.5, 0.1672], ["Ga", 0.5, 0.8333, 0.1672], ["Ga", 0.5, 0.3333, 0.1672], ["Ga", 0.6667, 0.6667, 0.1672], ["Ga", 0.8333, 1.0, 0.1672], ["Ga", 0.6667, 0.1667, 0.1672], ["Ga", 0.8333, 0.5, 0.1672], ["Ga", 0.0, 0.8333, 0.1672], ["Ga", 1.0, 0.3333, 0.1672], ["N", 0.0, 0.5, 0.1809], ["N", 0.1667, 0.8333, 0.1809], ["N", 0.0, 0.0, 0.1809], ["N", 0.1667, 0.3333, 0.1809], ["N", 0.3333, 0.6667, 0.1809], ["N", 0.3333, 0.1667, 0.1809], ["N", 0.5, 0.5, 0.1809], ["N", 0.6667, 0.8333, 0.1809], ["N", 0.5, 0.0, 0.1809], ["N", 0.6667, 0.3333, 0.1809], ["N", 0.8333, 0.6667, 0.1809], ["N", 0.8333, 0.1667, 0.1809], ["Ga", 0.0, 0.5, 0.2229], ["Ga", 0.1667, 0.8333, 0.2229], ["Ga", 0.0, 0.0, 0.2229], ["Ga", 0.1667, 0.3333, 0.2229], ["Ga", 0.3333, 0.6667, 0.2229], ["Ga", 0.3333, 0.1667, 0.2229], ["Ga", 0.5, 0.5, 0.2229], ["Ga", 0.6667, 0.8333, 0.2229], ["Ga", 0.5, 0.0, 0.2229], ["Ga", 0.6667, 0.3333, 0.2229], ["Ga", 0.8333, 0.6667, 0.2229], ["Ga", 0.8333, 0.1667, 0.2229], ["N", 0.1667, 0.6667, 0.2367], ["N", 0.3333, 1.0, 0.2367], ["N", 0.1667, 0.1667, 0.2367], ["N", 0.3333, 0.5, 0.2367], ["N", 0.5, 0.8333, 0.2367], ["N", 0.5, 0.3333, 0.2367], ["N", 0.6667, 0.6667, 0.2367], ["N", 0.8333, 1.0, 0.2367], ["N", 0.6667, 0.1667, 0.2367], ["N", 0.8333, 0.5, 0.2367], ["N", 0.0, 0.8333, 0.2367], ["N", 1.0, 0.3333, 0.2367], ["H", 0.3333, 1.0, 0.2586], ["H", 0.1667, 0.1667, 0.2586], ["H", 0.3333, 0.5, 0.2586], ["H", 0.5, 0.8333, 0.2586], ["H", 0.6667, 0.6667, 0.2586], ["H", 0.6667, 0.1667, 0.2586], ["H", 0.8333, 0.5, 0.2586], ["H", 0.0, 0.8333, 0.2586], ["H", 1.0, 0.3333, 0.2586], ["Hf", 0.5655, 0.9894, 0.8767], ["In", 0.3767, 0.2518, 0.7305], ["O", 0.6531, 0.9312, 0.8423], ["O", 0.8405, 0.7682, 0.7001], ["Hf", 0.0066, 0.6839, 0.9324], ["In", 0.1601, 0.1709, 0.6637], ["O", 0.3104, 0.1248, 0.9079], ["O", 0.1941, 0.5034, 0.8614], ["O", 0.4594, 0.7355, 0.8766], ["Hf", 0.5114, 0.336, 0.667], ["O", 0.9949, 0.3532, 0.9132], ["In", 0.3099, 0.975, 0.9371], ["O", 0.3203, 0.3695, 0.7593], ["O", 0.8284, 0.1833, 0.9586], ["O", 0.6739, 0.6096, 0.8867], ["O", 0.1496, 0.8168, 0.7398], ["O", 0.1257, 0.8259, 0.8013], ["O", 0.3378, 0.6579, 0.9595], ["In", 0.3385, 0.3051, 0.8288], ["O", 0.9529, 0.2381, 0.8486], ["Hf", 0.8751, 0.0939, 0.7179], ["O", 0.4783, 0.0745, 0.8489], ["O", 0.1895, 0.3427, 0.9617], ["O", 0.2196, 0.232, 0.8661], ["O", 0.3457, 0.811, 0.8357], ["O", 0.6419, 0.4575, 0.6958], ["O", 0.7145, 0.9388, 0.6924], ["O", 0.1796, 0.3434, 0.6416], ["O", 0.0056, 0.0078, 0.6393], ["Hf", 0.5157, 0.8223, 0.9365], ["O", 0.1706, 0.6064, 0.7507], ["O", 0.8998, 0.7255, 0.7558], ["O", 0.9899, 0.5121, 0.6398], ["O", 0.9446, 0.9161, 0.8576], ["Hf", 0.124, 0.1812, 0.7751], ["O", 0.014, 0.2431, 0.7471], ["O", 0.6688, 0.3605, 0.9569], ["O", 0.622, 0.6031, 0.75], ["O", 0.3975, 0.8958, 0.904], ["In", 0.8589, 0.0334, 0.9366], ["O", 0.4745, 0.5475, 0.8436], ["O", 0.3268, 0.595, 0.8014], ["Hf", 0.0329, 0.6545, 0.772], ["O", 0.9979, 0.0538, 0.6941], ["O", 0.014, 0.1147, 0.9025], ["Hf", 0.4651, 0.5628, 0.8894], ["O", 0.8295, 0.5159, 0.9151], ["O", 0.3267, 0.15, 0.9628], ["O", 0.938, 0.5237, 0.6954], ["O", 0.3511, 0.6618, 0.642], ["In", 0.1151, 0.456, 0.8201], ["Hf", 0.3287, 0.3009, 0.939], ["Hf", 0.475, 0.7315, 0.8305], ["O", 0.2729, 0.4316, 0.9104], ["O", 0.4871, 0.453, 0.9613], ["Hf", 0.3242, 0.9774, 0.6701], ["O", 0.0009, 0.0135, 0.9601], ["O", 0.0094, 0.5131, 0.961], ["O", 0.1994, 0.9626, 0.8508], ["O", 0.2858, 0.1378, 0.8005], ["In", 0.4913, 0.2256, 0.88], ["O", 0.4599, 0.7292, 0.7427], ["O", 0.3281, 0.3291, 0.6896], ["Hf", 0.1588, 0.4926, 0.9397], ["O", 0.1638, 0.082, 0.7421], ["O", 0.3898, 0.929, 0.7762], ["In", 0.2311, 0.7116, 0.8744], ["O", 0.6789, 0.8372, 0.6399], ["O", 0.1853, 0.8291, 0.6405], ["O", 0.95, 0.0151, 0.7966], ["O", 0.475, 0.466, 0.6425], ["O", 0.5369, 0.3445, 0.8425], ["O", 0.6453, 0.1867, 0.8962], ["Hf", 0.723, 0.4979, 0.7345], ["Hf", 0.0873, 0.3064, 0.8813], ["O", 0.6726, 0.8739, 0.9628], ["In", 0.5202, 0.841, 0.6661], ["Hf", 0.014, 0.7923, 0.8374], ["Hf", 0.8443, 0.873, 0.6635], ["O", 0.1684, 0.3082, 0.8086], ["O", 0.8877, 0.4784, 0.75], ["Hf", 0.0227, 0.4383, 0.724], ["O", 0.8235, 0.9256, 0.7439], ["O", 0.8217, 0.684, 0.8165], ["Hf", 0.3285, 0.9806, 0.8143], ["O", 0.3833, 0.8745, 0.6987], ["O", 0.1513, 0.817, 0.9621], ["In", 0.8467, 0.3382, 0.6634], ["O", 0.4218, 0.1559, 0.6942], ["O", 0.8322, 0.6702, 0.9581], ["O", 0.4708, 0.9612, 0.9598], ["O", 0.857, 0.7132, 0.6426], ["In", 0.6479, 0.7537, 0.7189], ["O", 0.079, 0.8602, 0.9098], ["O", 0.6608, 0.327, 0.643], ["In", 0.0103, 0.6818, 0.6646], ["Hf", 0.1192, 0.0244, 0.8846], ["In", 0.6764, 0.5536, 0.8451], ["Hf", 0.3318, 0.8138, 0.7411], ["In", 0.7973, 0.8041, 0.782], ["O", 0.5516, 0.6593, 0.9256], ["Hf", 0.0265, 0.8886, 0.725], ["O", 0.5934, 0.7286, 0.7964], ["O", 0.1571, 0.6449, 0.9156], ["O", 0.3274, 0.1484, 0.6429], ["In", 0.7935, 0.3114, 0.9294], ["O", 0.4962, 0.6584, 0.6878], ["O", 0.0032, 0.5347, 0.8049], ["Hf", 0.6679, 0.5342, 0.9321], ["O", 0.1745, 0.4794, 0.6969], ["O", 0.5712, 0.3287, 0.7488], ["O", 0.677, 0.9624, 0.9092], ["O", 0.4798, 0.9842, 0.6436], ["Hf", 0.4345, 0.579, 0.7689], ["O", 0.0321, 0.6672, 0.8622], ["O", 0.4875, 0.3852, 0.9083], ["O", 0.8385, 0.1719, 0.6427], ["Hf", 0.3224, 0.504, 0.6695], ["O", 0.1228, 0.894, 0.6878], ["O", 0.8599, 0.2572, 0.7045], ["In", 0.8707, 0.0339, 0.8368]]}, "definitions": "The barrier for holes is the channel's valence edge less the insulator's, and that for electrons is the insulator's conduction edge less the channel's. By our own rule, the glass's valence edge passes over one filled level for every 20 anions, which in oxides usually puts it 0.2 to 0.7 eV under the highest, and with nitrogen can put it further. Its conduction edge passes over up to as many empty levels that are spread over fewer than ten atoms.", "run_times": ["r²SCAN and HSE06 on the channel's crystal (4 atoms): 11 s on 16 vCPUs (Intel Xeon).", "melt, quench and vibrations of the glass with PET-MAD, 6 runs (112 atoms): 2,584 to 2,791 s each on 4 vCPUs (AMD EPYC).", "r²SCAN relaxation of the glass in the DFT code, 6 runs (112 atoms): 167 to 700 s each on 16 vCPUs (AMD EPYC, Intel Xeon).", "levels of the glass in the DFT code, once with HSE06 and twice with dielectric-dependent PBE0, 6 runs (112 atoms): 450 to 1,529 s each on 16 vCPUs (AMD EPYC, Intel Xeon).", "melt and quench of the insulator on the channel with PET-MAD, 10 runs (289 atoms): 1,166 to 2,206 s each on 16 vCPUs (AMD EPYC).", "r²SCAN relaxation of the stack in the DFT code, 10 runs (379 atoms): 403 to 1,829 s each on 16 vCPUs (AMD EPYC, Intel Xeon)."]}